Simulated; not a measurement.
{"property": "adsorption energy", "adsorbate": "NEt3", "adsorbate_name": "triethylamine", "adsorbate_formula": "C6H15N", "surface": "TiN(111), with a full layer of O in the places of the next N, and H on one O in three", "series": ["Adsorption of NEt3 on the metals, nitrides and oxides that meet in selective deposition, changing the surface", "Adsorption of NEt3 on TiN(111), changing how the surface is ended"], "definition": "The energy of the slab with one adsorbate, less those of the relaxed clean slab and the free adsorbate, so that a negative one means binding. It has no zero-point, thermal or spin–orbit term.", "method": "Plane-wave PAW DFT, with a dipole correction and Gaussian smearing of 0.2 eV, extrapolated to none. r²SCAN+rVV10 relaxed the slabs at a cutoff of 570 eV with a shifted 2×2 mesh, and their energies are single points with a shifted 3×3 mesh. rev-vdW-DF2 and vdW-DF2 each relaxed the lowest structure and its references again, with no search of its own (so a looser form may be lower in it) and with the slab scaled to its own lattice, at 510 eV (570 for vdW-DF2). The free adsorbate is in a box, at Γ with 0.01 eV of smearing, relaxed from a conformer that the learned potential OrbMol chose. The DFT code's cutoffs are the middle of a smooth edge, and its single points have its search for lower electronic states. The slab's runs have no spin.", "slab": "The slab was cut from the bulk crystal, with 7 atomic layers, of which 4 are Ti. The lowest 3 are held at the bulk's places. A held layer of O covers its back. Its cell has 48 Ti, 36 N, 24 O and 4 H, and one adsorbate on one side, which is 1.08 per nm².", "search": "The learned potential PET-MAD with D3 and another learned potential proposed poses from 240 starts and 48 further moves. DFT took a few steps in 12 trials, and went on to relax 7. The search was for the whole molecule, and didn't look for its reactions, whose products may lie much lower. Starts were put in contact, so a barrier may lie between the gas and a structure here.", "known_errors": "This sort of face wasn't checked against measurements. On others r²SCAN+rVV10 mostly bound small adsorbates too strongly, with mean errors of 23% for atoms, radicals and CO on bare metals, 31% for other molecules there and 41% on bare conducting compounds. Against the RPA on its own structures, on Cu, Ru, Mo and TiN, r²SCAN+rVV10 bound molecules more strongly by 0.42 eV on average (44%, in 38 cases), and atoms and radicals by 0.45 eV (12%, in 17). rev-vdW-DF2 did so by 21% and 13%. In 70 random cases, two searches that were at least as thorough as this one differed by over 0.05 eV in five (by up to 1.2 eV, or about 50%), and in a sixth only one of them found a minimum with the molecule whole. So a lower structure is missed in a few per cent or more. In 25 cases, 1.3 to 2 times the area moved the energy by 0.02 eV on average (1%), and 0.19 at most. On ten metallic faces two more held layers moved CO's and O's energies by 0.06 eV on average (2%), and by 0.13 at most.", "notes": ["The full, ordered layer is an idealised ending."], "adsorption_energy_eV": {"r²SCAN+rVV10": -0.66, "rev-vdW-DF2": -0.53, "vdW-DF2": -0.53}, "agreement": "The 3 functionals agree on the sign. They span 0.13 eV, or 20% of r²SCAN+rVV10's value.", "lower_product_from_another_start": {"about": "So in r²SCAN+rVV10 the whole adsorbate is at best metastable. The barrier to this wasn't calculated and may be high, and other products may lie lower.", "binding": "It has become C6H16N (with H from the slab, with no bond to the surface). Within the slab 1 O–H bond opened.", "energy_from_the_same_zero_eV": {"r²SCAN+rVV10": -1.35, "rev-vdW-DF2": -1.23, "vdW-DF2": -1.13}}, "log10_of_the_desorption_rate_per_s": {"about": "Only an estimate, which takes the binding energy for the barrier. Its prefactor of 1e16 per second is assumed, and could be off by two or three powers of ten. Each 0.1 eV of error in the energy is about another, and r²SCAN+rVV10 mostly binds too strongly, so the true rate is probably higher, and may lie outside the range. A reaction may come first.", "150 °C": {"r²SCAN+rVV10": 8, "range_over_the_functionals": [8, 10]}, "300 °C": {"r²SCAN+rVV10": 10, "range_over_the_functionals": [10, 11]}}, "in_r²SCAN+rVV10": {"geometry": {"about": "A bond here is a distance within 0.4 Å of the sum of two covalent radii, or 0.3 Å with H.", "binding": "No atom of it is within bonding distance of the surface, and it has no ordinary hydrogen bond.", "pair_that_comes_nearest_to_a_bond_ang": {"adsorbate H to surface Ti": 3.0}, "height_of_its_lowest_C_over_the_outermost_O_ang": 2.88, "its_most_changed_bonds_free_and_adsorbed_ang": {"C–C": [[1.52, 1.535], [1.519, 1.523], [1.52, 1.519]], "C–H": [[1.106, 1.092], [1.106, 1.101], [1.091, 1.094], [1.091, 1.094]]}, "largest_move_in_the_slab_but_for_H_ang": {"O": 0.01}, "shortest_distance_to_its_periodic_images_ang": 4.32}, "parts_of_the_energy_eV": {"straining_the_slab": 0.01, "straining_the_adsorbate": 0.04, "between_its_periodic_images_without_the_slab": -0.01, "joining_the_two_in_those_shapes": -0.7}, "rVV10's_term_within_the_whole_eV": -0.46, "bader_charges_e": {"net_on_the_adsorbate's_atoms": 0.03}, "dipole_of_the_free_adsorbate_debye": 0.47, "work_function_clean_and_covered_eV": [3.53, 3.66], "d_band_centre_of_the_clean_site_from_the_fermi_level_eV": {"Ti": 0.76}, "other_relaxed_structures": [{"binding": "No atom of it is within bonding distance of the surface, and it has no ordinary hydrogen bond.", "energy_from_the_same_zero_eV": -0.62}], "structure": {"about": "In Å, from the slab's nearest atom, with z along the outward normal.", "cell_ang": [[10.347, 0.0, 0.0], [-5.174, 8.961, 0.0], [0.0, 0.0, 31.0]], "adsorbate": ["C -2.26 -2.96 1.98", "C -2.00 -1.99 3.14", "N -1.33 -0.74 2.81", "C 0.04 -0.97 2.36", "C 0.90 0.29 2.35", "C -2.07 0.08 1.85", "C -3.50 0.38 2.27", "H -2.93 -2.51 1.24", "H -2.73 -3.87 2.36", "H -1.34 -3.23 1.47", "H -2.94 -1.76 3.64", "H -1.38 -2.50 3.89", "H 0.07 -1.45 1.36", "H 0.49 -1.69 3.04", "H 0.56 1.05 1.65", "H 1.93 0.03 2.07", "H 0.91 0.75 3.34", "H -2.08 -0.39 0.86", "H -1.54 1.03 1.75", "H -3.91 1.15 1.60", "H -3.55 0.76 3.29", "H -4.14 -0.50 2.21"], "nearest_atoms_of_the_slab": ["H 0.00 0.00 0.00", "H -2.58 -4.42 0.01", "O -2.59 -1.47 -1.08", "H -5.15 0.02 0.01", "O 0.00 0.03 -0.97", "O -2.59 1.52 -1.06", "O 0.00 -2.96 -1.06", "O -2.58 -4.45 -0.95", "Ti -1.80 0.03 -2.10", "O -5.17 0.02 -0.95", "O -5.17 -2.96 -1.06", "O 0.00 3.01 -1.06", "O 2.59 1.52 -1.06", "O -5.17 3.01 -1.06", "O 2.59 -1.47 -1.06", "Ti 0.91 -1.53 -2.09", "Ti -1.68 -2.89 -2.08", "Ti -4.27 -1.54 -2.09", "Ti -4.27 1.59 -2.08", "Ti 0.91 1.59 -2.07"]}}, "as_the_other_functionals_relaxed_it": {"rev-vdW-DF2": {"lattice_longer_by_percent": 0.1, "distance_from_its_H_to_Ti_ang": 3.08}, "vdW-DF2": {"lattice_longer_by_percent": 2.5, "distance_from_its_H_to_H_ang": 1.97}}, "orbital_levels_from_the_vacuum_eV": {"about": "An empty level within 1.2 eV of the vacuum is left out.", "r²SCAN+rVV10": {"free_adsorbate": {"highest_filled": -5.05}}}, "runs_below": "They are those on the slab with its adsorbate, and any that ran out of memory. The references' had like inputs, and are left out with their warnings. The first steps were stopped after six on purpose, which the DFT code can call a failure.", "run_times": ["relaxations with a learned potential, and not DFT (134 atoms): 52 s on one shared H100.", "search for poses with the learned potential PET-MAD-S 1.6.0 and D3 (134 atoms): 1,995 s on 16 vCPUs (AMD EPYC).", "r²SCAN+rVV10 first steps from several poses in the DFT code, 4 runs (134 atoms): 523 to 1,131 s each on 8 vCPUs (AMD EPYC).", "r²SCAN+rVV10 relaxation, 6 runs (134 atoms): 105 to 966 s each on 8 vCPUs (AMD EPYC).", "run in the DFT code that needed more memory, 2 runs: 444 to 731 s each on 8 vCPUs (AMD EPYC).", "r²SCAN+rVV10 single point (134 atoms): 407 s on 16 vCPUs (AMD EPYC).", "r²SCAN+rVV10 single point, 2 runs (134 atoms): 584 to 615 s each on 8 vCPUs (AMD EPYC).", "rev-vdW-DF2 relaxation, 2 runs (134 atoms): 323 to 577 s each on 8 vCPUs (AMD EPYC).", "rev-vdW-DF2 single point, 2 runs (134 atoms): 130 to 155 s each on 8 vCPUs (AMD EPYC).", "vdW-DF2 relaxation, 2 runs (134 atoms): 617 to 795 s each on 8 vCPUs (AMD EPYC).", "vdW-DF2 single point, 2 runs (134 atoms): 88 to 100 s each on 16 vCPUs (AMD EPYC)."]}